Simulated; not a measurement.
{"what": "the Hf 4f XPS line, atom by atom", "series": ["the Hf 4f line in this stack, by the atom's bonds and depth, with typical atoms of the commonest and the most unlike bondings"], "stack": "amorphous HfO₂ between W(110) electrodes with 6.2 more O per nm²", "model": "The clean cell has 250 atoms and an area of 114 Å², with sides of 10.4 and 11.0 Å. It repeats the electrode and the oxide with no vacuum, so it's a shorted capacitor with two interfaces, whose outer planes of metal are 19.9 Å apart. The electrode is 5 atomic planes of bcc W(110). It has r²SCAN's lattice. The oxide has 7 O atoms beyond its formula for each interface. So thin a glass lies partly in layers along the electrodes. The learned potential PET-MAD melted the oxide and cooled it over 19 ps to its bulk's density, with springs that kept the electrode whole and the layers from mixing. r²SCAN took the lowest of 3 such stacks, tried 28 local disturbances on it (none of the last round lowered it by over 0.06 eV), and relaxed its atoms and period. It is one model, and a real interface has many structures. A barrier comes from a straight line through the oxide's inner potentials, extended towards the metal, though in a glass they can bend. ", "method": "XPS binding energies by ΔSCF in VASP 6.6.1, with plane waves to 420 eV and PAW potentials, in the meta-GGA r²SCAN, the meta-GGA LAK and the GGA PBEsol, each self-consistent. A binding energy is the total energy with one core electron taken from one atom, less the ground state's, with the atoms held. The valence electrons relax about the hole. The hole is spherical and has no spin, and the other core electrons are frozen, so there are no multiplets, spin–orbit splittings, satellites or widths. The structures were relaxed beforehand in our DFT code's r²SCAN. The runs have the one k-point (¼, ¼, 0), 0.2 eV of Gaussian smearing and no spin. The electron goes to the Fermi level, so the cell stays neutral. The hole's periodic images are removed by this study's own model of a Gaussian charge between grounded plates, with the oxide's calculated optical permittivity. The metal's electrons screen the hole, partly on its own atom, whose gain is counted in the bands within about 1 eV of the Fermi level. Holes are made only in the metal and within about 5.5 Å of it, since in so small a cell a further one and its images can pull the oxide's conduction band down to the Fermi level. The PAW files are Hf_sv_GW, O and W_sv_GW. Where mixing didn't settle, a run went on by direct minimisation, and any error from FEXCP is that first try's.", "known_errors": "Against measurements, this study's HSE06 values (r²SCAN's at metals) were off on average by 0.32 eV (28.4%) in 55 shifts of atoms at interfaces or defects (with the right sign in 50 of the 51 of 0.3 eV or more), 0.33 eV (12.1%) in 16 shifts between layers (with the right sign in 16 of the 16 of 0.3 eV or more) and 0.42 eV (42% of a typical shift of 1 eV) in 38 lines counted from another element's or from a metal's Fermi level. Our marks are 25% with nine right signs in ten for each of the first two groups, and 0.5 eV for the third. By those, the first misses. Without GeO₂'s values, whose miss led us to change Ge's PAW file, the first group was 0.29 eV (26.6%) off, and the first misses. 49 more measured values have no calculated one. A measured peak's assignment to a bonding is itself often inferred, and some were measured on another shell, as Ga's and Ge's 3d. As a test of the frozen core, HSE06's shifts between gas molecules were set against all-electron ΔSCF in PySCF: Hf 4f was, on average over 3 shifts, 0.29 eV (21%) too large. The oxide's binding energies include this model's interface dipole, and are probably too high: against 18 measurements, such stacks' barriers for electrons in our DFT code's HSE06 were 0.8 eV off on average (25%) with oxidised interfaces and 1.3 eV (42%) with stoichiometric ones, mostly too low. In r²SCAN, in two stacks on Ru, a 4 × 4 mesh of k-points lowered the metal's line by 0.12 to 0.13 eV, which can be most of a metal atom's shift, and six of the oxide's by up to 0.06 eV (6% of a shift of 1 eV). In four stacks, twice the area moved eight of the oxide's lines by −0.07 to +0.12 eV. It raised most those whose hole draws part of an electron into the oxide, as happens where the barrier is low. ", "notes": ["A hole within 3.5 Å of the metal can take much of an electron from it. Its value is then that of this well-screened state, which lies up to about 1 eV under the poorly screened one, may hold only part of the line's intensity, and doesn't count in a mean line. That is so in r²SCAN, LAK and PBEsol for Hf128, Hf170, Hf199, Hf143 and Hf101."], "conventions": "A shift is positive where the binding energy is higher, and counts from a layer's mean line in the clean stack: Hf 4f from that of the amorphous HfO₂. A mean line is that of the layer's regular inner atoms, with their mean initial state and the mean screening of up to three of them. In the oxide they are those 3 to 5.5 Å from the metal, which screens them more than it would a thick film, and so unevenly that this zero is uncertain by a few tenths of an eV. A shift's initial-state part is that of the core's Kohn–Sham level in the ground state, and its final-state part is the rest, which comes from how the hole is screened. Each binding energy is calculated as a difference from the same line in a gas. A shift uses no measured value. Bader charges are our DFT code's, in r²SCAN, without the hole. Atoms keep their numbers in the clean stack. A depth counts from the plane that divides two layers, which an interface's own atoms can lie on either side of.", "mean_lines": [{"line": "Hf 4f", "layer": "amorphous HfO₂", "inner_atoms": 13, "of_which_a_hole_counts_in_the_mean": 0, "shift_eV": "the zero", "standard_deviation_of_their_initial_state_shifts_in_PBEsol_eV": 0.2}], "atoms_with_a_hole": [{"atom": "Hf143", "place": "2.5 Å into the amorphous HfO₂ from the electrode's outer plane at interface 1", "bonds_angstrom": {"O84": 2.009, "O141": 2.072, "O121": 2.175, "O243": 2.176, "O171": 2.194, "O237": 2.658, "W73": 2.919}, "bader_charge": 2.46, "Hf 4f binding energy from the Fermi level, less that of gaseous HfF₄ from the vacuum, eV": {"r²SCAN": -8.96, "LAK": -8.85, "PBEsol": -8.85}, "its_gain_of_electrons_with_the_hole_in_r²SCAN": 0.47}, {"atom": "Hf101", "place": "3.0 Å into the amorphous HfO₂ from the electrode's outer plane at interface 1", "bonds_angstrom": {"O242": 2.088, "O175": 2.123, "O172": 2.147, "O220": 2.177, "O140": 2.206, "O112": 2.219, "O117": 2.351, "O173": 2.382}, "bader_charge": 2.71, "Hf 4f binding energy from the Fermi level, less that of gaseous HfF₄ from the vacuum, eV": {"r²SCAN": -8.17, "LAK": -8.0, "PBEsol": -8.19}, "its_gain_of_electrons_with_the_hole_in_r²SCAN": 0.54}, {"atom": "Hf170", "place": "3.4 Å into the amorphous HfO₂ from the electrode's outer plane at interface 2", "bonds_angstrom": {"O208": 2.006, "O250": 2.034, "O245": 2.043, "O86": 2.091, "O123": 2.14, "O194": 2.161}, "bader_charge": 2.71, "Hf 4f binding energy from the Fermi level, less that of gaseous HfF₄ from the vacuum, eV": {"r²SCAN": -8.32, "LAK": -8.16, "PBEsol": -8.34}, "its_gain_of_electrons_with_the_hole_in_r²SCAN": 0.55}, {"atom": "Hf128", "place": "3.2 Å into the amorphous HfO₂ from the electrode's outer plane at interface 2", "bonds_angstrom": {"O87": 2.039, "O86": 2.073, "O244": 2.075, "O181": 2.111, "O111": 2.207, "O154": 2.433}, "bader_charge": 2.65, "Hf 4f binding energy from the Fermi level, less that of gaseous HfF₄ from the vacuum, eV": {"r²SCAN": -8.29, "LAK": -8.14, "PBEsol": -8.28}, "its_gain_of_electrons_with_the_hole_in_r²SCAN": 0.49}, {"atom": "Hf199", "place": "3.1 Å into the amorphous HfO₂ from the electrode's outer plane at interface 2", "bonds_angstrom": {"O168": 2.049, "O87": 2.069, "O212": 2.079, "O196": 2.092, "O198": 2.2, "O103": 2.262, "O191": 2.353}, "bader_charge": 2.69, "Hf 4f binding energy from the Fermi level, less that of gaseous HfF₄ from the vacuum, eV": {"r²SCAN": -8.55, "LAK": -8.4, "PBEsol": -8.54}, "its_gain_of_electrons_with_the_hole_in_r²SCAN": 0.39}], "PBEsol's initial-state shifts of all the Hf atoms, with no hole": [{"layer": "amorphous HfO₂", "bonded_to": "five O", "atoms": 1, "mean_eV": 0.01}, {"layer": "amorphous HfO₂", "bonded_to": "six O", "atoms": 20, "mean_eV": 0.08, "range_eV": [-0.46, 0.79]}, {"layer": "amorphous HfO₂", "bonded_to": "seven O", "atoms": 26, "mean_eV": 0.06, "range_eV": [-0.24, 0.42]}, {"layer": "amorphous HfO₂", "bonded_to": "eight O", "atoms": 3, "mean_eV": 0.26, "range_eV": [0.2, 0.33]}, {"layer": "amorphous HfO₂", "bonded_to": "six O and one W", "atoms": 2, "mean_eV": 0.03, "range_eV": [-0.17, 0.22]}], "median minutes for one hole on 32 CPUs, with each functional starting from the last one's orbitals": {"PBEsol": 17.0, "r²SCAN": 10.5, "LAK": 12.8}, "run_times": ["single points of the ground state in VASP, in PBEsol, then r²SCAN, then LAK (250 atoms): 1,561 s on 32 vCPUs (AMD EPYC).", "single points with a core hole in VASP, in PBEsol, then r²SCAN, then LAK, 5 runs (250 atoms): 1,354 to 4,194 s each on 32 vCPUs (AMD EPYC, Intel Xeon)."]}